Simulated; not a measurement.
{"formula": "W2MoTe2Se4", "space_group": "P-6m2", "property": "point defect", "of": {"defect": "Se vacancy", "site": ["Se", "2h", "1/3", "2/3", 0.251]}, "method": {"name": "HSE06 supercell at one k-point, with the atoms held where r²SCAN+rVV10 left them after a search in PBEsol, and corrected for its size", "program": "VASP 6.6.1, with our DFT code for the band gap and the permittivities, and pydefect 0.10.1 for the correction", "known_error": "Seven anion vacancies' levels were 0.5 eV from measured ones on average."}, "notes": ["Charges from +2 to −2 were calculated, in a supercell of 81 atoms whose images lie 10.1 Å apart. There, at one mean-value k-point, away from Γ, VASP relaxed ten defect structures with PBEsol, and then, with r²SCAN+rVV10, the best at each charge that the defect held. A relaxation stops, often at its first step in the second functional, once it is predicted to gain under 4 meV more in the first or 8 meV in the second, and that gain is counted. One that runs out of steps may have up to 50 meV left. The size correction (after Kumagai and Oba) uses a static permittivity taken as 6.1 to 16.7 by axis. In our DFT code's perturbation theory with r²SCAN a polar vibration is too near zero in frequency to fix the permittivity, and that vibration is taken as real and very soft. Of two sites it is on the one that is lowest at a charge of +2, by 0.02 eV in PBEsol. Its other charges were started only there, and on another site its levels may differ.", "The remaining notes are on the crystal's structure and ground state.", "Without spin–orbit coupling, a narrow gap in r²SCAN+rVV10 of a compound of Sb, Te, Hg or Tl can be too wide as well as too narrow."], "caution": "Some of these results are doubtful; see the notes after them.", "structure": {"cell": {"a": 3.372, "c": 20.915}, "sites": [["W", "2g", 0, 0, 0.3295], ["Mo", "1c", "1/3", "2/3", 0], ["Te", "2g", 0, 0, 0.089], ["Se", "2h", "1/3", "2/3", 0.251], ["Se", "2h", "1/3", "2/3", 0.4079]], "relaxed_in": "r²SCAN+rVV10", "starting_structure": "a calculated one from the Alexandria database"}, "values": {"stable_charges": null, "transition_levels": null}, "ground_state": {"method": "r²SCAN+rVV10", "program": "our DFT code", "energy_above_hull_meV_per_atom": 40, "magnetic_order": "none"}, "notes_on_the_results": {"notes": ["VASP then ran HSE06 on three of the defect's structures and on the perfect cell, with the atoms held. Those are the states that were stable in r²SCAN or might become so, and the hybrid hasn't tested any other charge. The valence-band top is the perfect cell's highest level, moved by r²SCAN's step from its k-point to the true top, and the gap of 1.1 eV is HSE06's by our DFT code. These values leave out spin–orbit coupling, which narrows the ground state's gap by 0.07 eV.", "Its levels in HSE06 aren't settled, since not every run finished soundly.", "Counting from the valence-band top, the study from r²SCAN+rVV10's energies, in the same gap, has (0/−1) at 0.86 eV; (−1/−2) at 1.00 eV.", "These further numbers aren't settled. By HSE06's own states, at 0 and −1, (0/−1) lies 0.29 eV below the conduction-band bottom."]}, "run_times": {"this_property": ["Our DFT code, r²SCAN single point, 2 runs (9 atoms): 10 s (98 k-points) and 19 s (242 k-points) on 4 vCPUs (AMD EPYC).", "Our DFT code, r²SCAN single point with band energies, 3 runs (9 atoms, 162 k-points): from 19 s (bands at 12 k-points) to 37 s (bands at 80 k-points) on 4 vCPUs (AMD EPYC), summing to 81 s.", "Our DFT code, HSE06 single point with band energies (9 atoms, 128 k-points, bands at 3 k-points): 1.9 min on 16 vCPUs (AMD EPYC).", "Our DFT code, HSE06 single point (9 atoms, 128 k-points): 51 s on 16 vCPUs (AMD EPYC).", "Our DFT code, r²SCAN single point with band energies (9 atoms, 162 k-points, bands at 4 k-points): 14 s on 4 vCPUs (AMD EPYC).", "Our DFT code, r²SCAN DFPT Γ-point phonons, permittivity and Born charges with their ground state (9 atoms, 162 k-points, further k-points of its own for the field's response): 67 s on 16 vCPUs (AMD EPYC).", "pydefect, finite-size charge corrections, 11 runs: 2 to 4 s each on 4 vCPUs, summing to 34 s.", "Its runs, timed or not, include those on the perfect crystal, and the semilocal search for the defect's structures."]}}